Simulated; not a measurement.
{"formula": "Sn3As2Te2S4", "space_group": "R-3m", "property": "Seebeck coefficient against doping and temperature", "of": {"carriers": "holes"}, "method": {"name": "Boltzmann equation at a constant relaxation time, on r²SCAN's bands with spin–orbit coupling and without rVV10", "program": "The DFT code and BoltzTraP2 26.3.1", "known_error": "In our tests on six undoped semimetals at 300 K, it had the wrong sign in four, and missed the measured coefficients by 9 to 177 μV/K. In later tests with the DFT code on ScAs and WSi₂, whose bands overlap by over 1 eV, it had the right signs, and missed their small coefficients by up to 7 μV/K. In our tests on 18 doped crystals with gaps under 1 eV in r²SCAN, it missed 76 measured coefficients by 24 μV/K in the median, and nine in ten by under 100. Our checks add no k-points between the lines that a note describes, so a value can occasionally be off by several times what they show, above all where many bands cross near an edge, as in a supercell."}, "notes": ["Each mass is that of one parabolic band with as many holes and the same conductivity or Seebeck coefficient. Those are of the holes alone, and count the undoped crystal's own among them.", "The values without an axis are for grains of all orientations side by side.", "While one sign of carrier conducts, the coefficient depends on how the relaxation time changes with energy, and not on its length. The second set of values has scattering in proportion to the density of states, which in doped crystals missed measurements by more, nearly always falling short, and sometimes had the wrong sign.", "The highest power factor is sought among the dopings of 10¹⁷ to 10²¹ per cm³ that give the coefficient the carriers' own sign, and leave the Fermi level within 0.5 eV of the gap.", "Doping only moves the Fermi level in the static crystal's bands, which is crude at 10²¹ per cm³. Phonon drag and polarons are left out, and whether the crystal can be so doped or so heated isn't calculated.", "The remaining notes are on the crystal's structure and ground state.", "The ground state's two gaps alone don't show whether spin–orbit coupling has inverted the bands."], "caution": "Some of these results are doubtful; see the notes after them.", "values": {"net_doping_per_cm3": [1e+18, 1e+19, 1e+20, 1e+21], "seebeck_coefficient_microvolt_per_K": {"300 K": [243, 278, 121, 40], "600 K": [110, 182, 202, 72], "900 K": [65, 89, 195, 95]}, "seebeck_coefficient_with_scattering_by_density_of_states_microvolt_per_K": {"300 K": [-89, 167, 64, -1], "600 K": [-57, -29, 96, 21], "900 K": [-42, -35, 38, 39]}, "seebeck_coefficient_by_axis_microvolt_per_K": {"a": {"300 K": [261, 273, 114, 45], "600 K": [93, 169, 197, 78], "900 K": [50, 75, 190, 102]}, "c": {"300 K": [183, 298, 142, 28], "600 K": [166, 224, 216, 54], "900 K": [117, 138, 210, 77]}}, "conductivity_over_relaxation_time_1e18_per_ohm_m_s": {"300 K": [0.31, 1.4, 11, 61], "600 K": [1.9, 2.2, 8.8, 55], "900 K": [5.1, 5.2, 8.7, 49]}, "conductivity_over_relaxation_time_by_axis_1e18_per_ohm_m_s": {"a": {"300 K": [0.36, 1.6, 12, 65], "600 K": [2.2, 2.6, 9.9, 61], "900 K": [5.9, 6.0, 9.7, 55]}, "c": {"300 K": [0.22, 0.83, 7.6, 53], "600 K": [1.3, 1.6, 6.8, 44], "900 K": [3.3, 3.5, 6.5, 37]}}, "undoped_seebeck_coefficient_microvolt_per_K": {"300 K": 134, "600 K": 99, "900 K": 62}, "undoped_seebeck_coefficient_with_scattering_by_density_of_states_microvolt_per_K": {"300 K": -132, "600 K": -60, "900 K": -42}, "undoped_seebeck_coefficient_by_axis_microvolt_per_K": {"a": {"300 K": 160, "600 K": 82, "900 K": 48}, "c": {"300 K": 61, "600 K": 158, "900 K": 114}}, "undoped_conductivity_over_relaxation_time_1e18_per_ohm_m_s": {"300 K": 0.27, "600 K": 1.9, "900 K": 5.1}, "undoped_conductivity_over_relaxation_time_by_axis_1e18_per_ohm_m_s": {"a": {"300 K": 0.3, "600 K": 2.2, "900 K": 5.9}, "c": {"300 K": 0.21, "600 K": 1.3, "900 K": 3.3}}, "undoped_carriers_of_each_sign_per_cm3": {"300 K": 1.1e+18, "600 K": 1.1e+19, "900 K": 3.8e+19}, "fermi_level_below_the_valence_band_top_eV": {"300 K": [-0.07, -0.02, 0.06, 0.24], "600 K": [-0.1, -0.08, 0.02, 0.22], "900 K": [-0.12, -0.11, -0.03, 0.2]}, "conductivity_mass_in_electron_masses": {"300 K": [0.21, 0.21, 0.26, 0.46], "600 K": [0.3, 0.3, 0.33, 0.51], "900 K": [0.39, 0.39, 0.41, 0.58]}, "seebeck_mass_in_electron_masses": {"300 K": [0.9, 0.91, 0.98, 1.3], "600 K": [1.1, 1.1, 1.1, 1.2], "900 K": [1.2, 1.2, 1.2, 1.1]}, "highest_power_factor_over_relaxation_time_1e10_W_per_m_K2_s": {"300 K": 16, "600 K": 42, "900 K": 57}, "doping_at_that_power_factor_per_cm3": {"300 K": 7e+19, "600 K": 3e+20, "900 K": 4e+20}, "seebeck_coefficient_at_that_power_factor_microvolt_per_K": {"300 K": 146, "600 K": 140, "900 K": 149}, "gap_of_these_bands_eV": 0.1}, "structure": {"cell": {"a": 3.999, "c": 59.01}, "sites": [["Sn", "3a", 0, 0, 0], ["Sn", "6c", 0, 0, 0.2751], ["As", "6c", 0, 0, 0.4461], ["Te", "6c", 0, 0, 0.1939], ["S", "6c", 0, 0, 0.0856], ["S", "6c", 0, 0, 0.3622]], "relaxed_in": "r²SCAN+rVV10", "starting_structure": "a calculated one, made by putting other elements into a structure from the Materials Project or the Crystallography Open Database and relaxing it with the learned potential PET-OMat"}, "ground_state": {"method": "r²SCAN+rVV10", "program": "dft", "energy_above_hull_meV_per_atom": 87, "magnetic_order": "none"}, "notes_on_the_results": {"notes": ["The undoped crystal's own electrons and holes change the coefficient by 10 μV/K or more up to 10¹⁸ per cm³ at 300 K, up to 10¹⁹ at 600 K and up to 10²⁰ at 900 K, and the second set's often at heavier doping and lower temperature too. Those values hang on the gap, and on giving electrons and holes the same relaxation time. r²SCAN usually makes a gap too narrow. HSE06 gives these bands a gap of 0.18 eV.", "The bands have a gap of 0.10 eV, against a gap of 0.14 eV without spin–orbit coupling. A narrow gap or an overlap can change much with the method, and these results with it.", "The sums count the calculated bands' states within 1.2 eV of the band edges, with BoltzTraP2's limit on the Fermi function's argument (fd._FD_XMAX) set to 60. For the second set, our script finds the mean squared velocity at each energy in bins of 0.005 meV, on up to eight randomly shifted k-meshes.", "BoltzTraP2 interpolated the bands from 2,090 k-points that symmetry leaves distinct, and misses further points near the edges by about 1 meV. The crystal's lattice planes lie up to 19.7 Å apart, so each k-point near a band edge was put on a line of 16 across the zone, at right angles to those planes. As a check, the sums were repeated with lines of half as many, and with a Fourier series that is smoother from one line to the next, and on a coarser mesh of the interpolated bands, each time with other random shifts. That changes the given tables of Seebeck coefficients and conductivities by 3% or less, with a coefficient's size taken as at least 86 μV/K and at most 500.", "The undoped values hang on the gap, and the coefficient above all on the assumption that electrons and holes have the same relaxation time. At 300, 600 and 900 K the two sets disagree even in its sign, so the bands alone don't settle it.", "The remaining notes are on the crystal's structure and ground state.", "In r²SCAN+rVV10, a gap as narrow as this crystal's is often half the real one, or less."]}, "run_times": {"this_property": ["r²SCAN single point, 2 runs (11 atoms): 7 s (49 k-points) and 14 s (196 k-points) on 4 vCPUs (AMD EPYC).", "r²SCAN single point with band energies (11 atoms, 100 k-points, bands at 64 k-points): 9 s on 16 vCPUs (AMD EPYC).", "r²SCAN single point with band energies, 5 runs (11 atoms, 100 k-points): from 10 s (bands at 38 k-points) to 16 s (bands at 29 k-points) on 4 vCPUs (AMD EPYC), summing to 66 s.", "r²SCAN+SOC single point with band energies, 4 runs (11 atoms, 100 k-points): from 15 s (bands at 24 k-points) to 34 s (bands at 164 k-points) on 16 vCPUs, summing to 95 s.", "r²SCAN+SOC single point with band energies, 8 runs (11 atoms, 100 k-points): from 48 s to 3.7 min (both of those: bands at 220 k-points) on 16 vCPUs (Intel Xeon), summing to 13 min.", "BoltzTraP2, band interpolation and Boltzmann transport, 4 runs (11 atoms, 10 bands): from 66 s (1,054 irreducible k-points) to 1.8 min (2,090 irreducible k-points) on 4 vCPUs (Intel Xeon), summing to 6.1 min.", "Together these used 4.4 vCPU-hours."]}}